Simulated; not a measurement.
{"formula": "MgCd3S4", "space_group": "P-43m", "property": "quasiparticle band gap", "method": {"name": "G₀W₀ from r²SCAN, without phonons or spin–orbit coupling, but for the values that name the coupling", "program": "dft", "known_error": "In our tests on 44 semiconductors without heavy atoms, none an oxide, G₀W₀ from r²SCAN missed the measured band gap by 0.15 eV on average, and was more often too wide."}, "notes": ["For the gap with spin–orbit coupling, each band edge is moved as the coupling moves it in r²SCAN.", "Excitons absorb light below this gap: by some tens of meV in a covalent semiconductor, by up to several tenths of an eV in an oxide, and by 1 to 4 eV where molecular ions or separate groups, such as NO₂⁻ or VO₄³⁻, hold them.", "The DFT code gives the quasiparticle levels, and our own scripts extrapolate them in plane waves and k-points and interpolate them onto a denser mesh of k-points."], "structure": {"cell": {"a": 5.798}, "sites": [["Mg", "1a", 0, 0, 0], ["Cd", "3c", 0, 0.5, 0.5], ["S", "4e", 0.2435, 0.2435, 0.2435]], "relaxed_in": "r²SCAN+rVV10", "starting_structure": "a calculated one from the Alexandria database"}, "values": {"band_gap_eV": 3.11, "gap_type": "direct", "valence_top_at": "Γ", "conduction_bottom_at": "Γ", "least_direct_gap_eV": 3.11, "numerical_error_eV": 0.07, "quasiparticle_weight_at_valence_top": 0.77, "quasiparticle_weight_at_conduction_bottom": 0.81, "gap_between_the_same_states_in_r²SCAN_eV": 2.15, "gap_between_the_same_states_with_bare_exchange_eV": 8.6, "band_gap_with_spin_orbit_eV": 3.1, "least_direct_gap_with_spin_orbit_eV": 3.1}, "ground_state": {"method": "r²SCAN+rVV10", "program": "dft", "energy_above_hull_meV_per_atom": 17, "band_gap_eV": 2.09, "magnetic_order": "none"}, "notes_on_the_results": {"notes": ["G₀W₀ starts from r²SCAN without rVV10, whose gap on this structure is 2.15 eV.", "On 32 k-points, with the screening and the empty bands cut off at 100 eV, G₀W₀'s gap is an unconverged 2.89 eV. Extrapolating the mesh, from 16 and 32 points, changes that by +0.05 eV. Extrapolating the basis, by runs with harder PAW files and cutoffs of up to 260 eV on a coarser mesh, and by a remainder that is fitted to higher cutoffs in small cells, changes it by +0.17 eV. The numerical error is about ±0.07 eV, mostly from the basis.", "Spin–orbit coupling changes r²SCAN's gap by under 0.02 eV."]}, "run_times": {"this_property": ["G₀W₀@r²SCAN quasiparticle energies with their ground state, 6 runs (8 atoms): from 13 s (4 k-points, 490 bands, 100 eV screening cutoff) to 54 s (4 k-points, 1,903 bands, 260 eV screening cutoff) on 4 vCPUs (AMD EPYC), summing to 2.7 min.", "r²SCAN single point, 2 runs (8 atoms): 6 s (54 k-points) and 8 s (256 k-points) on 4 vCPUs (AMD EPYC).", "r²SCAN single point with band energies, 2 runs (8 atoms, 54 k-points): 7 s (bands at 2 k-points) and 9 s (bands at 19 k-points) on 4 vCPUs (AMD EPYC).", "r²SCAN+SOC single point with band energies (8 atoms, 54 k-points, with a search for the band edges over many further k-points): 9 s on 16 vCPUs (AMD EPYC).", "Together these used 15 vCPU-minutes."]}}